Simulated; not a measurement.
{"formula": "InTaF6", "space_group": "Fm-3m", "property": "dielectric response", "method": {"name": "r²SCAN perturbation theory, at 0 K", "program": "dft", "known_error": "In our tests against measurements, in r²SCAN, electronic permittivities under 5, in transition metals' compounds, were typically 10% off (4 crystals), and static ones under 20 were 4% off (85, mostly measured at room temperature)."}, "notes": ["The indices and the reflectance, at normal incidence, hold well below the gap and above the vibrations, and the polarisability is by Clausius and Mossotti's relation.", "Tensors have x along a and y in the plane of a and b, and a Born tensor is that of the atom at its site's listed position, with a row for each direction of the field.", "The listed frequencies are harmonic, at Γ and transverse, with each degenerate set given once, and a negative one is imaginary. Stability away from Γ wasn't calculated.", "The values leave out spin–orbit coupling.", "The remaining notes are on the crystal's structure and ground state.", "The gap of a halide in r²SCAN is typically 25 to 35% too narrow, by our tests.", "With spin–orbit coupling a gap in r²SCAN is usually too narrow, so it needn't be nearer the real one than the gap without."], "caution": "Some of these results are doubtful; see the notes after them.", "values": {"static_permittivity": 9.07, "electronic_permittivity": 2.03, "ionic_permittivity": 7.04, "refractive_index": 1.43, "principal_refractive_indices": [1.426, 1.426, 1.426], "birefringence": 0.0, "reflectance_below_the_gap": 0.031, "electronic_polarisability_Å3_per_formula_unit": 12.6, "static_permittivity_tensor": [[9.07, 0, 0], [0, 9.07, 0], [0, 0, 9.07]], "electronic_permittivity_tensor": [[2.03, 0, 0], [0, 2.03, 0], [0, 0, 2.03]], "born_charges_e": [{"site": "In", "mean": 1.8}, {"site": "Ta", "mean": 5.43}, {"site": "F", "mean": -1.2, "tensor": [[-2.65, 0, 0], [0, -0.48, 0], [0, 0, -0.48]]}], "infrared_active_frequencies_cm-1": [51, 207, 540], "permittivity_that_each_adds": [6.1, 0.23, 0.71], "other_optical_frequencies_cm-1": [-14, 113, 262, 567, 686], "highest_polar_longitudinal_frequency_cm-1": 631}, "structure": {"cell": {"a": 9.369}, "sites": [["In", "4a", 0, 0, 0], ["Ta", "4b", 0.5, 0.5, 0.5], ["F", "24e", 0.2964, 0, 0]], "relaxed_in": "r²SCAN", "starting_structure": "a calculated one, made by putting other elements into a structure from the Materials Project or the Crystallography Open Database and relaxing it with the learned potential PET-OMat"}, "ground_state": {"method": "r²SCAN", "program": "dft", "energy_above_hull_meV_per_atom": 27, "magnetic_order": "none"}, "notes_on_the_results": {"notes": ["Of the 7.04 that the ions add to the mean permittivity, 6.10 comes from the vibration at 51 cm⁻¹ (kinetic energy 71% In, 16% F and 12% Ta) and 0.71 from that at 540 cm⁻¹ (82% F and 18% Ta).", "The lowest optical vibration's kinetic energy is 100% F, and the highest one's 100% F.", "The lowest frequency is too near zero to tell whether the crystal would distort, since for such a vibration a real one under 29 cm⁻¹ can't be told from an imaginary one.", "The structure's symmetry forbids piezoelectricity.", "The remaining notes are on the crystal's structure and ground state.", "The crystal lies 27 meV per atom above another structure of this formula, one built by analogy with a form of InTaCl₆, in space group P1."]}, "run_times": {"this_property": ["r²SCAN DFPT Γ-point phonons, permittivity and Born charges with their ground state (8 atoms, 4×4×4 k-mesh, further k-points of its own for the field's response): 52 s on 4 vCPUs (Intel Xeon)."]}}